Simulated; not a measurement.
{"formula": "La3InO6", "space_group": "Cmc2_1", "property": "point defect", "of": {"defect": "F on O's site", "site": ["O", "8b", 0.1594, 0.0135, 0.2732]}, "method": {"name": "r²SCAN supercell at one k-point, searched from several starting structures in PBEsol, corrected for its size, and set against HSE06's band edges", "program": "VASP 6.6.1, with our DFT code for the band edges and the permittivity, and pydefect 0.10.1 for the correction", "known_error": "Twenty donors' levels were 0.15 eV from measured ones on average, but the seven deeper than 0.1 eV were 0.4 off and the worst 1.4; formation energies were 0.5 eV off for Schottky and Frenkel pairs, nearly all in halides, and a like calculation of neutral oxygen vacancies was 0.8 eV off."}, "notes": ["The remaining notes are on the crystal's structure and ground state.", "The gap in r²SCAN is typically 20 to 30% too narrow, by our tests."], "caution": "Some of these results are doubtful; see the notes after them.", "structure": {"cell": {"a": 9.466, "b": 11.902, "c": 5.842}, "sites": [["La", "4a", 0, 0.1034, 0], ["La", "8b", 0.1958, 0.3934, 0.0432], ["In", "4a", 0, 0.314, 0.5678], ["O", "4a", 0, 0.2823, 0.2256], ["O", "4a", 0, 0.4681, 0.734], ["O", "8b", 0.1594, 0.0135, 0.2732], ["O", "8b", 0.1595, 0.2365, 0.7569]], "relaxed_in": "r²SCAN", "starting_structure": "a calculated one from the Alexandria database"}, "values": {"host_band_gap_eV": 4.28, "stable_charges": [1], "further_charges_may_be_stable": true, "transition_levels": [], "formation_energy_with_fermi_level_at_valence_band_top_eV": {"+1": -2.56}, "formation_energy_with_fermi_level_in_mid_gap_eV": -0.42, "growth_for_these_energies": {"favours_the_defect": "most", "chemical_potentials_from_elements_at_0_K_eV": {"F": -4.86, "O": -3.19}, "in_equilibrium_with": ["the phases into which the crystal would decompose, in its place", "elemental In", "solid La₂O₃ from the Materials Project", "solid LaInO₃ from the Materials Project", "solid LaOF from the Materials Project"]}}, "ground_state": {"method": "r²SCAN", "program": "our DFT code", "energy_above_hull_meV_per_atom": 29, "magnetic_order": "none"}, "notes_on_the_results": {"notes": ["Charges from +1 to −1 were calculated, in a supercell of 60 atoms whose images lie 9.6 Å apart. There, at one mean-value k-point, away from Γ, VASP relaxed 13 defect structures with PBEsol, and then, with r²SCAN, the best at each charge that the defect held. A relaxation stops, often at its first step in the second functional, once it is predicted to gain under 4 meV more in the first or 8 meV in the second, and that gain is counted. One that runs out of steps may have up to 50 meV left. The size correction (after Kumagai and Oba) uses a static permittivity of 17.3 to 18.4 by axis. Of three sites it is on the one that is lowest at a charge of +1, by 0.37 and 0.67 eV in PBEsol. Its other charges were started only there, and on another site its levels may differ. Of the four sites that O has, only three were calculated.", "Aligned by the mean electrostatic potential, HSE06's valence-band top lies 0.68 eV below r²SCAN's, and its conduction-band bottom 0.30 eV above r²SCAN's, whose gap is 3.30 eV with the supercell's settings. Unless it is said below, a deep level stays put while those edges move, so its depth changes by that edge's shift.", "At a charge of +1, it has 4 La at 2.47 to 2.58 Å and 4 O at 2.89 to 2.97 Å, where O had 4 La at 2.37 to 2.44 Å and 4 O at 2.94 to 3.02 Å. At a charge of −1, it has 4 La at 2.51 to 2.56 Å and 4 O at 2.84 to 3.00 Å, where O had 4 La at 2.37 to 2.44 Å and 4 O at 2.94 to 3.02 Å, and one O atom has moved 0.9 Å off its site.", "These energies put the crystal 29 meV per atom above its competing phases of other formulas, which is within the functional's error, so it is taken as level with them, which narrows the chemical potentials' range or fixes them.", "The following capture's numbers are only for information, and aren't settled, since the energy of one of its two charges isn't. At a charge of 0 the defect can capture a hole from the valence-band top, which frees 3.80 eV. The atoms then move, by 4.3 amu^½ Å in mass-weighted distance, and give 1.28 eV to phonons, so the emission peaks at 2.51 eV. Of that relaxation, 0.30 eV is the correction for the cell's size, mostly for the ions' polarisation beyond it. The motion and its forces are only those within the cell. By the forces that set off that motion, the phonons' mean energy is 46 meV, and so the Huang–Rhys factor is 28. That makes the band 0.57 eV wide at half its height in the cold, and 0.68 eV at 300 K. The two states' parabolas cross 1.2 eV up, which is the classical barrier to capture without light. Any error in HSE06's gap passes into these energies. This capture is at the level (+1/0), 3.80 eV above the valence-band top and 0.48 eV below the conduction-band bottom. That isn't among the levels above, since the state at a charge of 0 misses being stable by 0.09 eV where it comes nearest. In that state the electron traps itself. 36% of its orbital is on one In, with 36% in all on three O nearby. The In's 4 bonds to O, of 2.04 to 2.10 Å, lengthen by between 0.07 and 0.21 Å. The In moves 0.23 Å relative to those neighbours.", "At a charge of −1, but for the move of the conduction-band bottom to HSE06's, electrons are bound hardly more deeply than in the perfect crystal, if at all, and may lie on the host. So that charge isn't counted. Whether a charge more negative than +1 is stable isn't known, since that turns on an energy that this method can't give.", "These numbers aren't settled, and are only for information. With the Fermi level at the valence-band top, the formation energy came out at 1.24 eV at a charge of 0 and 4.86 eV at −1. Counted from the valence-band top, the runs put the level (+1/−1) at 3.71 eV.", "F₂ and O₂ are taken as no richer than at 1000 K and 1 bar, and all else is at 0 K. With the Fermi level less than 2.56 eV above the valence-band top its energy is below zero, so it would form until it had pushed the Fermi level back.", "Only the nearest neighbours are listed, so longer bonds may be left out. HSE06 often makes so wide a gap too narrow, by a few tenths of an eV or, in the widest, by over 2 eV, so levels may lie further from one edge or both than is given, and one just inside the true gap may be missed. The edges' error also passes into the formation energies of charged states, and of those with a shallow or localised carrier."]}, "run_times": {"this_property": ["Our DFT code, r²SCAN single point (20 atoms, 32 k-points): 20 s on 4 vCPUs (Intel Xeon Platinum 8488C).", "Our DFT code, HSE06 single point with band energies (20 atoms, 16 k-points, bands at 2 k-points): 47 s on 16 vCPUs (AMD EPYC 9R45).", "Our DFT code, r²SCAN single point with band energies (20 atoms, 54 k-points, bands at 4 k-points): 64 s on 4 vCPUs (AMD EPYC 7R43).", "Our DFT code, r²SCAN DFPT Γ-point phonons, permittivity and Born charges with their ground state (20 atoms, 32 k-points, further k-points of its own for the field's response): 1.7 min on 16 vCPUs (AMD EPYC).", "pydefect, finite-size charge corrections, 16 runs: 2 to 4 s each on 4 vCPUs, summing to 42 s.", "Its runs, timed or not, include those on the perfect crystal, and any on an element, but not those behind its hull of competing phases."]}}